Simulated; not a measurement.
{"formula": "CaIr3Sn7", "space_group": "R-3c", "property": "relaxed structure and formation energy", "method": {"name": "r²SCAN", "program": "our DFT code", "known_error": "On alloys and other crystals with few anions or none in our tests, it missed measured formation enthalpies by 0.05 eV per atom and volumes by 1.5% on average. Its competing phases and elements may have used any of our builds. Put on one zero, their energies agreed within 0.13 meV per atom in nine of ten, but about one magnetic run in fifty ended in another state."}, "notes": ["A learned potential took the relaxation's first steps, and DFT finished it. No distortion of lower symmetry was looked for, except any that an order of spins or orbitals brings, so the crystal may be unstable against one.", "The values with spin–orbit coupling rest on a further run, with no atom moved. All the others leave it out. In our tests on six compounds, our DFT code and VASP differed by 0.01 eV per atom on average in the coupling's effect on the formation energy.", "The hull is built from a list of measured and predicted phases of these elements, in the same method. Most of those were relaxed by a learned potential and then loosely by DFT, which in a few left the potential's cell as it was.", "In our tests the cohesive energies of 22 transition metals missed by 0.4 eV per atom on average, and a compound carries its elements' errors in proportion.", "The states at the Fermi level are averaged over about 0.1 eV.", "A label such as Sn1 counts that element's sites, in the structure's order.", "The formation energy is relative to fcc Ca, fcc Ir and grey Sn.", "Our list of phases has no other structure of this formula, so none was compared.", "r²SCAN puts grey tin, the reference for Sn, about 0.1 eV per atom too far below white tin, the metal (against the real difference in Mehl et al., arXiv:2010.07168). So a metal's formation energy can be about 0.1 eV too high for each Sn atom, as our fit to measured intermetallics also finds, with a wide scatter. That changes its energy above the hull only where elemental Sn is a competing phase."], "structure": {"cell": {"a": 8.511, "c": 22.496}, "sites": [["Ca", "6b", 0, 0, 0], ["Ir", "18e", 0.3198, 0, 0.25], ["Sn", "6a", 0, 0, 0.25], ["Sn", "36f", 0.0168, 0.2182, 0.1363]], "relaxed_in": "r²SCAN", "before_relaxation": {"source": "a guess, made by putting other elements into another crystal's structure, and relaxing or resizing it with learned potentials", "space_group": "R-3c", "cell": {"a": 8.516, "c": 22.445}, "sites": [["Ca", "6b", 0, 0, 0], ["Ir", "18e", 0.3205, 0, 0.25], ["Sn", "6a", 0, 0, 0.25], ["Sn", "36f", 0.016, 0.2175, 0.1366]]}}, "values": {"formation_energy_eV_per_atom": -0.358, "energy_above_hull_meV_per_atom": 44, "cohesive_energy_eV_per_atom": 4.57, "band_gap_eV": 0.0, "states_at_fermi_level_per_eV_per_atom": 0.23, "unenhanced_sommerfeld_coefficient_mJ_per_K2_per_mol_of_atoms": 0.55, "density_g_per_cm3": 10.22, "volume_Å3_per_atom": 21.38, "magnetic_order": "none", "formation_energy_with_spin_orbit_eV_per_atom": -0.345, "band_gap_with_spin_orbit_eV": 0.0, "states_at_fermi_level_with_spin_orbit_per_eV_per_atom": 0.25, "dimensions_of_bonding": 3, "is_polar": false, "nearest_neighbours_Å": {"Ir–Sn": 2.72, "Ca–Ir": 3.45}, "neighbours": {"Ca": "6 Ir at 3.45 Å and 12 Sn (6 at 3.47 and 6 at 3.55 Å)", "Ir": "7 Sn at 2.72 to 2.85 Å and 2 Ca at 3.45 Å", "Sn1": "3 Ir at 2.72 Å and 6 Sn at 3.12 Å", "Sn2": "3 Ir (1 at 2.73, 1 at 2.74 and 1 at 2.85 Å), 5 Sn at 2.93 to 3.12 Å and 2 Ca at 3.47 and 3.55 Å"}, "lowest_mixture_of_other_formulas": [{"formula": "CaIr2Sn4", "space_group": "Pnma", "share_of_atoms": 0.636, "formation_energy_eV_per_atom": -0.505, "structure_is_from": "Alexandria"}, {"formula": "IrSn2", "space_group": "Fm-3m", "share_of_atoms": 0.273, "formation_energy_eV_per_atom": -0.298, "structure_is_from": "the Materials Project"}, {"formula": "Sn", "share_of_atoms": 0.091}], "energy_above_that_mixture_meV_per_atom": 44}, "notes_on_the_results": {"notes": ["The relaxed crystal is itself among the listed phases, one built by analogy with a form of CaIr₃Si₇.", "No moments survive from a start with parallel spins."]}, "run_times": {"relaxation_and_ground_state": ["The learned potential PET-MAD, first guess at the structure, which DFT may not use (22 atoms): 17 s on 4 vCPUs (Intel Xeon).", "Our DFT code, r²SCAN single point, 2 runs (22 atoms): 20 s (4×4×4 k-mesh, light settings) and 34 s (25 k-points, spin-polarised) on 4 vCPUs (Intel Xeon).", "Our DFT code, r²SCAN single point, 2 runs (22 atoms): 16 s (4×4×4 k-mesh, spin-polarised, light settings) and 22 s (6×6×6 k-mesh) on 16 vCPUs (Intel Xeon).", "Our DFT code, r²SCAN relaxation (22 atoms, 108 k-points, 4 steps): 15 s on 16 vCPUs (Intel Xeon).", "Our DFT code, r²SCAN single point with band energies (22 atoms, 100 k-points, bands at 65 k-points): 52 s on 16 vCPUs (Intel Xeon).", "Our DFT code, r²SCAN single point with density of states (22 atoms, 50 k-points, 400-point k-mesh for the density of states): 46 s on 16 vCPUs (Intel Xeon).", "Our DFT code, r²SCAN+SOC single point with density of states (22 atoms, 50 k-points, 400-point k-mesh for the density of states): 61 s on 16 vCPUs (Intel Xeon).", "Together these used 61 vCPU-minutes."]}}